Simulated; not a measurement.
{"formula": "RbCuCl2", "space_group": "R-3m", "property": "relaxed structure and formation energy", "method": {"name": "r²SCAN+rVV10", "program": "dft"}, "notes": ["A learned potential took the relaxation's first steps, and DFT finished it. No distortion of lower symmetry was looked for, except any that an order of spins or orbitals brings, so the crystal may be unstable against one.", "The hull is built from a list of measured and predicted phases of these elements, in the same method. Most of those were relaxed by a learned potential and then loosely by DFT, which in a few left the potential's cell as it was.", "In our tests the cohesive energies of 22 transition metals missed by 0.4 eV per atom on average, and a compound carries its elements' errors in proportion.", "The formation energy is relative to bcc Rb, fcc Cu and Cl₂ molecules.", "Our list of phases has no other structure of this formula, so none was compared.", "r²SCAN binds monovalent Cu in halides too weakly against divalent Cu and the metal, by 0.3 to 0.5 eV for each Cu atom in our tests against measurement. So it makes the real CuCl, CuBr and CuI unstable, and halides with less Cu too stable.", "r²SCAN+rVV10 puts Cu's and Ag's filled d levels too high, so such a compound's gap is typically 1 to 2 eV too narrow, and can close."], "caution": "Some of these results are doubtful; see the notes after them.", "structure": {"cell": {"a": 4.999, "c": 21.493}, "sites": [["Rb", "3a", 0, 0, 0], ["Cu", "3b", 0, 0, 0.5], ["Cl", "6c", 0, 0, 0.4029]], "relaxed_in": "r²SCAN+rVV10", "before_relaxation": {"source": "a calculated one from the Alexandria database", "space_group": "R-3m", "cell": {"a": 5.201, "c": 21.431}, "sites": [["Rb", "3a", 0, 0, 0], ["Cu", "3b", 0, 0, 0.5], ["Cl", "6c", 0, 0, 0.4019]]}}, "values": {"formation_energy_eV_per_atom": -1.354, "energy_above_hull_meV_per_atom": 127, "cohesive_energy_eV_per_atom": 3.25, "band_gap_eV": 3.35, "gap_is_direct": false, "least_direct_gap_eV": 3.49, "density_g_per_cm3": 2.35, "volume_Å3_per_atom": 38.77, "magnetic_order": "none", "dimensions_of_bonding": 3, "is_polar": false, "nearest_neighbours_Å": {"Cu–Cl": 2.09, "Rb–Cl": 3.25}, "neighbours": {"Rb": "6 Cl at 3.25 Å [RbCl₆ octahedron, angles 79 to 101°]", "Cu": "2 Cl at 2.09 Å (180° apart)", "Cl": "1 Cu at 2.09 Å and 3 Rb at 3.25 Å"}, "lowest_mixture_of_other_formulas": [{"formula": "Rb2CuCl4", "space_group": "Cmce", "share_of_atoms": 0.875, "formation_energy_eV_per_atom": -1.693, "structure_is_from": "the Materials Project"}, {"formula": "Cu", "share_of_atoms": 0.125}], "energy_above_that_mixture_meV_per_atom": 127}, "notes_on_the_results": {"notes": ["In a separate calculation of its elastic constants at 0 K, a strain lowered the structure's energy, so it came out mechanically unstable. These values are for it undistorted.", "The relaxed crystal is itself among the listed phases, one from Alexandria.", "No moments survive from a start with parallel spins.", "The band gap is indirect, from the zone-boundary point k = (0, 0, 1.5) to Γ. The least direct gap lies at Γ. Here k is in the reciprocal axes of the conventional cell."], "on_the_method": {"known_error": "On compounds with a large volume per atom in our tests, it missed measured formation enthalpies by 0.06 eV per atom and volumes by 1.7% on average. Its competing phases and elements may have used any of our builds. Put on one zero, their energies agreed within 0.13 meV per atom in nine of ten, but about one magnetic run in fifty ended in another state."}}, "run_times": {"relaxation_and_ground_state": ["The learned potential PET-MAD, first guess at the structure, which DFT may not use (4 atoms): 13 s on 4 vCPUs (Intel Xeon).", "r²SCAN+rVV10 single point (4 atoms, 108 k-points, spin-polarised): 8 s on 4 vCPUs (AMD EPYC).", "r²SCAN+rVV10 relaxation, 2 runs (4 atoms): 11 s (256 k-points, 2 steps) and 15 s (108 k-points, 6 steps) on 4 vCPUs (AMD EPYC).", "r²SCAN+rVV10 single point with band energies, 2 runs (4 atoms, 108 k-points): 5 s (bands at 6 k-points) and 10 s (bands at 56 k-points) on 4 vCPUs.", "Together these used 4.1 vCPU-minutes."]}}